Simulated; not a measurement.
{"material": "Cd on AlAs(001)", "family": "semiconductors under one contact", "design": {"semiconductor": "AlAs", "face": "(001)", "contact": "Cd"}, "name": "Cd on AlAs(001)", "semiconductor": "AlAs", "semiconductor_face": "(001)", "contact": "Cd", "contact_structure": "hcp", "contact_space_group": "P6_3/mmc", "spin": "none, so any magnetic order is left out", "terminating_element": null, "segregated_element": null, "method": "Periodic cells of alternating semiconductor and contact, each with two interfaces and its own orientation of the contact, which takes the strain. The learned potential PET-MAD chose each cell's endings and arrangement. Our DFT code then relaxed all but the semiconductor's middle in r²SCAN (PAW, 480 eV). A barrier joins r²SCAN's Fermi level to the bulk's HSE06 band edges through the electrostatic potential in that middle, with spin–orbit coupling in the valence edge. It and the interface energy are means of the cell's two interfaces. The interface energy is against the bulk semiconductor and the strained contact, whose strain energy is the learned potential's, at the chemical potentials given, which are in the middle of any range that is left free, and against the pure element for any added atoms. That with no reservoir has each cell at the potentials that favour it least, of those that the two crystals allow. A relaxation has settled once its forces are under 0.12 eV/Å and the next step promises under 0.03 eV, or once they are under 0.35 eV/Å and two steps have gained under 0.03 eV.", "check_against_measurements": {"summary": "The calculated electron barriers were compared with 84 published values, for cleanly laid metals and a few silicides on 16 semiconductors, and their difference between two semiconductors under one contact was 0.42 eV off (root mean square), or 0.38 eV without two partly finished cases. Diamond, SiC, GaN and ZnO were then set aside, as their barriers had been 0.6 to 1.2 eV off in separate checks of changing the contact, and on the other eleven it was 0.30 eV off, against 0.58 eV for predicting none, with barriers that were 0.16 eV too low on average, and nearly 0.4 eV on ZnS, ZnTe and CdTe. The difference between two contacts on one III–V crystal was worse than predicting none, and so was that between two nitrides or other such compounds on Si or Ge. On Ge, counting a later comparison, six of the seven contacts that were calculated under 0.35 eV measure 0.49 to 0.60. The ordered alloys, InAs, GaSb, AlSb, AlP, BP, BAs, BeTe, CdSe, the polar faces of CdS, compound contacts on any of these but Si and Ge, hole barriers, interface energies and the effect of changing the face are unchecked.", "properties": {"electron barrier": {"bar": "missed, with an error in a change of 0.42 eV, against a bar of 0.40 and 1.50 for predicting no change, once two partly finished cases are counted", "least_change_taken_as_resolved": "0.45 eV"}}, "failed": {"a barrier's change between two contacts on one III–V crystal": "an error in a change of 0.22 eV, against a bar of 0.40 and 0.17 for predicting no change", "a barrier's change between two nitrides or other such compounds on Si or Ge": "an error in a change of 0.36 eV, against a bar of 0.40 and 0.26 for predicting no change"}}, "notes": ["arsenic's chemical potential is against its layers as r²SCAN relaxed them, which lie much further apart than in grey arsenic", "every interface is clean and at 0 K; the search lets the outer 3 to 4 Å of each crystal mix, which for a reactive metal can take up most or all of the contact, as that may be only 11 Å thick", "the search is short and can miss the lowest arrangement, and the barriers have no image lowering or band bending", "the k-mesh is shifted to leave out the zone's centre, so states at a band's very edge aren't sampled; a negative barrier means that the Fermi level lies in the band, and its size is rough", "VASP supplied the band edges' small steps from the k-mesh to the true extrema, and the spin–orbit shift"], "caution": "Some of these results are doubtful; see the notes after them.", "electron_barrier_eV": 1.38, "hole_barrier_eV": 0.61, "hse06_band_gap_eV": 1.99, "interface_energy_J_per_m2": 0.65, "interface_energy_with_no_reservoir_J_per_m2": 0.96, "values_are": "means over the cells", "cells_without_a_result": 0, "barrier_standard_error_eV": 0.07, "barrier_standard_error_is": "from the 0.14 eV by which such a contact's cells usually scatter", "chemical_potentials_against_the_elements_eV": {"Al": -0.63, "As": -0.63, "Cd": 0.0}, "cells": [{"contact_face": "(10-10)", "contact_strains_percent": [-1.8, -4.3], "area_angstrom2": 64.4, "formula": "Al32As36Cd40", "electron_barrier_eV": 1.38, "hole_barrier_eV": 0.61, "interface_energy_J_per_m2": 0.62, "k_mesh": [4, 4, 1], "largest_force_eV_per_angstrom": 0.03, "relaxation_settled": true, "thickest_mixed_layer_angstrom": 0.0, "contact_atoms": 40, "contact_atoms_over_3.6_angstrom_from_the_semiconductors": 32, "structure_from_the_learned_potential": {"lattice_angstrom": [[8.028, 0.0, 0.0], [0.0, 8.028, 0.0], [1.353, 2.358, 38.748]], "species": ["Cd", "Cd", "Cd", "Cd", "Cd", "Cd", "Cd", "Cd", "Cd", "Cd", "Cd", "Cd", "As", "As", "As", "As", "Al", "Al", "Al", "Al", "As", "As", "As", "As", "Al", "Al", "Al", "Al", "As", "As", "As", "As", "Al", "Al", "Al", "Al", "As", "As", "As", "As", "Al", "Al", "Al", "Al", "As", "As", "As", "As", "Al", "Al", "Al", "Al", "As", "As", "As", "As", "Al", "Al", "Al", "Al", "As", "As", "As", "As", "Al", "Al", "Al", "Al", "As", "As", "As", "As", "Al", "Al", "Al", "Al", "As", "As", "As", "As", "Cd", "Cd", "Cd", "Cd", "Cd", "Cd", "Cd", "Cd", "Cd", "Cd", "Cd", "Cd", "Cd", "Cd", "Cd", "Cd", "Cd", "Cd", "Cd", "Cd", "Cd", "Cd", "Cd", "Cd", "Cd", "Cd", "Cd", "Cd"], "cartesian_positions_angstrom": [[3.462, 2.149, -15.258], [7.476, 6.163, -15.259], [1.885, 4.584, -15.235], [5.899, 0.57, -15.234], [6.143, 3.46, -15.231], [2.13, 7.474, -15.231], [0.566, 1.9, -15.15], [4.58, 5.914, -15.149], [8.007, 4.017, -12.96], [4.044, 4.008, -12.964], [3.992, 0.003, -12.96], [0.03, -0.006, -12.965], [4.016, 2.008, -11.348], [8.03, 6.022, -11.348], [8.029, 2.003, -11.345], [4.015, 6.018, -11.345], [6.022, 2.002, -9.953], [2.008, 6.016, -9.952], [6.022, 6.022, -9.953], [2.009, 2.008, -9.954], [2.008, 8.026, -8.524], [6.022, 4.012, -8.524], [6.019, 8.026, -8.518], [2.006, 4.012, -8.518], [8.029, 0.001, -7.105], [8.025, 4.014, -7.104], [4.015, 4.015, -7.105], [4.011, 0.0, -7.103], [4.014, 6.02, -5.677], [4.013, 2.007, -5.678], [8.027, 6.021, -5.677], [8.027, 2.006, -5.677], [6.021, 2.007, -4.257], [6.021, 6.021, -4.257], [2.007, 2.007, -4.257], [2.007, 6.021, -4.257], [6.021, 4.014, -2.838], [6.021, 0.0, -2.838], [2.007, 4.014, -2.838], [2.007, 0.0, -2.838], [0.0, 0.0, -1.419], [0.0, 4.014, -1.419], [4.014, 0.0, -1.419], [4.014, 4.014, -1.419], [0.0, 2.007, 0.0], [0.0, 6.021, 0.0], [4.014, 2.007, 0.0], [4.014, 6.021, 0.0], [2.007, 6.021, 1.419], [2.007, 2.007, 1.419], [6.021, 6.021, 1.419], [6.021, 2.007, 1.419], [2.007, 0.0, 2.838], [2.007, 4.014, 2.838], [6.021, 0.0, 2.838], [6.021, 4.014, 2.838], [4.014, 4.014, 4.257], [4.014, 0.0, 4.257], [8.028, 4.014, 4.257], [8.028, 0.0, 4.257], [4.012, 6.02, 5.675], [4.013, 2.006, 5.681], [8.028, 6.02, 5.678], [8.027, 2.006, 5.672], [6.025, 2.012, 7.103], [2.001, 2.002, 7.102], [2.008, 6.025, 7.103], [6.018, 6.015, 7.102], [2.008, 4.012, 8.513], [6.019, -0.001, 8.512], [2.009, -0.0, 8.531], [6.018, 4.013, 8.531], [0.011, 4.031, 9.953], [4.002, 3.996, 9.955], [4.025, 0.018, 9.955], [8.017, 8.01, 9.953], [4.011, 6.02, 11.312], [-0.002, 2.006, 11.311], [0.0, 6.02, 11.387], [4.013, 2.007, 11.388], [6.055, 2.106, 12.948], [2.041, 6.12, 12.948], [5.982, 5.923, 12.946], [1.968, 1.909, 12.946], [8.009, 2.021, 15.241], [3.996, 6.035, 15.241], [5.981, 4.013, 15.284], [1.967, 8.026, 15.284], [4.898, 0.927, 15.406], [0.885, 4.94, 15.407], [7.076, 7.131, 15.393], [3.062, 3.117, 15.394], [1.114, 1.153, 18.012], [7.139, 3.168, 17.99], [3.126, 7.183, 17.99], [5.128, 5.167, 18.012], [2.112, 4.155, 18.147], [0.125, 6.179, 18.103], [4.139, 2.165, 18.103], [6.126, 0.141, 18.147], [0.084, 2.111, 20.698], [6.149, 4.164, 20.778], [2.135, 0.15, 20.776], [4.098, 6.125, 20.698], [1.069, 5.167, 20.848], [7.113, 7.189, 20.841], [3.099, 3.175, 20.84], [5.083, 1.153, 20.848]]}, "structure_relaxed_in_r2scan": {"lattice_angstrom": [[8.028, 0.0, 0.0], [0.0, 8.028, 0.0], [1.513, 2.579, 38.987]], "species": ["Cd", "Cd", "Cd", "Cd", "Cd", "Cd", "Cd", "Cd", "Cd", "Cd", "Cd", "Cd", "As", "As", "As", "As", "Al", "Al", "Al", "Al", "As", "As", "As", "As", "Al", "Al", "Al", "Al", "As", "As", "As", "As", "Al", "Al", "Al", "Al", "As", "As", "As", "As", "Al", "Al", "Al", "Al", "As", "As", "As", "As", "Al", "Al", "Al", "Al", "As", "As", "As", "As", "Al", "Al", "Al", "Al", "As", "As", "As", "As", "Al", "Al", "Al", "Al", "As", "As", "As", "As", "Al", "Al", "Al", "Al", "As", "As", "As", "As", "Cd", "Cd", "Cd", "Cd", "Cd", "Cd", "Cd", "Cd", "Cd", "Cd", "Cd", "Cd", "Cd", "Cd", "Cd", "Cd", "Cd", "Cd", "Cd", "Cd", "Cd", "Cd", "Cd", "Cd", "Cd", "Cd", "Cd", "Cd"], "cartesian_positions_angstrom": [[3.475, 2.136, -15.162], [7.489, 6.15, -15.163], [1.906, 4.585, -15.267], [5.92, 0.572, -15.267], [6.15, 3.477, -15.274], [2.136, 7.491, -15.274], [0.575, 1.918, -15.088], [4.589, 5.932, -15.088], [8.023, 4.031, -12.959], [4.056, 4.014, -12.942], [4.009, 0.018, -12.959], [0.043, 0.0, -12.942], [4.004, 2.012, -11.361], [8.017, 6.026, -11.361], [8.032, 2.019, -11.371], [4.018, 6.033, -11.371], [6.019, 2.009, -9.974], [2.005, 6.022, -9.974], [6.015, 6.028, -9.96], [2.001, 2.014, -9.96], [2.007, 8.029, -8.537], [6.02, 4.015, -8.537], [6.02, 8.034, -8.533], [2.006, 4.02, -8.533], [8.028, 0.002, -7.11], [8.026, 4.016, -7.11], [4.014, 4.015, -7.11], [4.012, 0.002, -7.11], [4.015, 6.022, -5.684], [4.013, 2.009, -5.683], [8.026, 6.022, -5.683], [8.029, 2.008, -5.684], [6.021, 2.007, -4.257], [6.021, 6.021, -4.257], [2.007, 2.007, -4.257], [2.007, 6.021, -4.257], [6.021, 4.014, -2.838], [6.021, 0.0, -2.838], [2.007, 4.014, -2.838], [2.007, 0.0, -2.838], [0.0, 0.0, -1.419], [0.0, 4.014, -1.419], [4.014, 0.0, -1.419], [4.014, 4.014, -1.419], [0.0, 2.007, 0.0], [0.0, 6.021, 0.0], [4.014, 2.007, 0.0], [4.014, 6.021, 0.0], [2.007, 6.021, 1.419], [2.007, 2.007, 1.419], [6.021, 6.021, 1.419], [6.021, 2.007, 1.419], [2.007, 0.0, 2.838], [2.007, 4.014, 2.838], [6.021, 0.0, 2.838], [6.021, 4.014, 2.838], [4.014, 4.014, 4.257], [4.014, 0.0, 4.257], [8.028, 4.014, 4.257], [8.028, 0.0, 4.257], [4.013, 6.02, 5.676], [4.014, 2.006, 5.679], [8.028, 6.02, 5.68], [8.027, 2.007, 5.676], [6.023, 2.01, 7.102], [2.004, 2.001, 7.101], [2.01, 6.024, 7.102], [6.018, 6.014, 7.101], [2.008, 4.011, 8.512], [6.022, -0.003, 8.511], [2.007, -0.001, 8.53], [6.021, 4.013, 8.531], [0.013, 4.021, 9.95], [4.003, 3.999, 9.95], [4.027, 0.007, 9.949], [8.017, 8.012, 9.95], [4.013, 6.017, 11.322], [-0.001, 2.003, 11.322], [0.013, 6.016, 11.363], [4.026, 2.002, 11.363], [6.039, 2.113, 12.927], [2.025, 6.127, 12.927], [6.013, 5.936, 12.905], [2.0, 1.922, 12.906], [8.047, 2.068, 15.117], [4.034, 6.082, 15.116], [6.016, 4.047, 15.313], [2.002, 8.061, 15.313], [4.923, 0.957, 15.385], [0.909, 4.971, 15.385], [7.123, 7.18, 15.311], [3.109, 3.166, 15.311], [1.04, 1.087, 18.128], [7.111, 3.137, 18.078], [3.098, 7.151, 18.078], [5.054, 5.101, 18.128], [2.07, 4.131, 18.207], [0.051, 6.126, 18.119], [4.064, 2.112, 18.119], [6.083, 0.117, 18.207], [0.046, 2.108, 20.818], [6.114, 4.163, 20.919], [2.1, 0.149, 20.919], [4.06, 6.122, 20.818], [1.048, 5.113, 20.952], [7.128, 7.18, 20.893], [3.115, 3.166, 20.893], [5.062, 1.099, 20.952]]}}, {"contact_face": "(0001)", "contact_strains_percent": [1.3, -2.5], "area_angstrom2": 112.8, "formula": "Al56As63Cd58", "electron_barrier_eV": 1.3, "hole_barrier_eV": 0.69, "interface_energy_J_per_m2": 0.67, "rough_electron_barriers_at_the_semiconductors_upper_and_lower_faces_from_the_field_in_its_middle_eV": [1.16, 1.44], "k_mesh": [4, 2, 1], "largest_force_eV_per_angstrom": 0.058, "relaxation_settled": true, "thickest_mixed_layer_angstrom": 0.0, "contact_atoms": 58, "contact_atoms_over_3.6_angstrom_from_the_semiconductors": 44, "structure_from_the_learned_potential": {"lattice_angstrom": [[4.014, 8.028, 0.0], [-12.041, 4.014, 0.0], [7.326, -0.214, 36.468]], "species": ["Cd", "Cd", "Cd", "Cd", "Cd", "Cd", "Cd", "Cd", "Cd", "Cd", "Cd", "Cd", "Cd", "Cd", "Cd", "Cd", "Cd", "Cd", "Cd", "Cd", "Cd", "Cd", "As", "As", "As", "As", "As", "As", "As", "Al", "Al", "Al", "Al", "Al", "Al", "Al", "As", "As", "As", "As", "As", "As", "As", "Al", "Al", "Al", "Al", "Al", "Al", "Al", "As", "As", "As", "As", "As", "As", "As", "Al", "Al", "Al", "Al", "Al", "Al", "Al", "As", "As", "As", "As", "As", "As", "As", "Al", "Al", "Al", "Al", "Al", "Al", "Al", "As", "As", "As", "As", "As", "As", "As", "Al", "Al", "Al", "Al", "Al", "Al", "Al", "As", "As", "As", "As", "As", "As", "As", "Al", "Al", "Al", "Al", "Al", "Al", "Al", "As", "As", "As", "As", "As", "As", "As", "Al", "Al", "Al", "Al", "Al", "Al", "Al", "As", "As", "As", "As", "As", "As", "As", "Al", "Al", "Al", "Al", "Al", "Al", "Al", "As", "As", "As", "As", "As", "As", "As", "Cd", "Cd", "Cd", "Cd", "Cd", "Cd", "Cd", "Cd", "Cd", "Cd", "Cd", "Cd", "Cd", "Cd", "Cd", "Cd", "Cd", "Cd", "Cd", "Cd", "Cd", "Cd", "Cd", "Cd", "Cd", "Cd", "Cd", "Cd", "Cd", "Cd", "Cd", "Cd", "Cd", "Cd", "Cd", "Cd"], "cartesian_positions_angstrom": [[-7.746, 7.889, -15.848], [0.008, 0.96, -15.691], [-4.872, 8.15, -15.71], [-4.645, 3.038, -15.672], [-9.132, 5.221, -15.402], [-3.528, 10.808, -15.66], [1.08, 8.679, -15.492], [-3.265, 5.765, -15.331], [-0.315, 5.984, -15.256], [-1.914, 8.45, -15.231], [1.352, 3.589, -15.401], [-1.719, 3.276, -15.185], [2.649, 6.239, -15.111], [-6.429, 10.523, -15.155], [-6.195, 5.51, -15.018], [-8.206, 8.042, -13.002], [-8.004, 12.004, -12.96], [-3.95, 4.048, -12.977], [-3.766, 7.97, -12.944], [-7.965, 3.998, -12.952], [-0.159, 7.973, -12.887], [-0.112, 4.09, -12.857], [0.0, 1.989, -11.4], [-8.038, 6.038, -11.388], [-4.009, 2.025, -11.401], [-3.995, 6.006, -11.313], [-3.993, 10.008, -11.392], [-8.033, 10.011, -11.338], [-0.008, 6.04, -11.233], [-6.035, 6.039, -9.973], [-2.005, 1.995, -9.985], [-10.04, 6.012, -9.979], [-6.0, 10.015, -9.981], [-6.011, 2.025, -9.976], [-2.023, 6.014, -9.882], [2.03, 6.024, -9.91], [-6.027, 4.026, -8.538], [-10.032, 4.003, -8.547], [-10.035, 8.007, -8.52], [-2.009, 3.982, -8.509], [-2.009, 8.055, -8.512], [2.01, 8.041, -8.512], [-6.017, 8.03, -8.523], [-8.03, 4.015, -7.114], [-12.031, 4.014, -7.108], [-8.026, 8.023, -7.104], [-4.023, 4.011, -7.106], [0.001, 4.005, -7.098], [-4.013, 8.036, -7.098], [-0.002, 8.033, -7.098], [0.004, 2.0, -5.672], [0.0, 6.019, -5.679], [-8.027, 6.017, -5.678], [-8.028, 10.033, -5.68], [-4.017, 2.01, -5.671], [-4.013, 6.021, -5.679], [-4.016, 10.042, -5.675], [-6.021, 10.034, -4.257], [-10.034, 6.021, -4.257], [-6.021, 2.007, -4.257], [-6.021, 6.021, -4.257], [2.007, 6.021, -4.257], [-2.007, 2.007, -4.257], [-2.007, 6.021, -4.257], [-10.034, 4.014, -2.838], [2.007, 4.014, -2.838], [-6.021, 4.014, -2.838], [-6.021, 8.028, -2.838], [2.007, 8.028, -2.838], [-2.007, 4.014, -2.838], [-2.007, 8.028, -2.838], [-4.014, 8.028, -1.419], [-8.028, 4.014, -1.419], [0.0, 8.028, -1.419], [-4.014, 4.014, -1.419], [-8.028, 8.028, -1.419], [0.0, 0.0, -1.419], [0.0, 4.014, -1.419], [-4.014, 10.034, 0.0], [-8.028, 6.021, 0.0], [-4.014, 2.007, 0.0], [-4.014, 6.021, 0.0], [-8.028, 10.034, 0.0], [0.0, 2.007, 0.0], [0.0, 6.021, 0.0], [-2.007, 6.021, 1.419], [-6.021, 2.007, 1.419], [2.007, 6.021, 1.419], [-2.007, 2.007, 1.419], [-6.021, 6.021, 1.419], [-6.021, 10.034, 1.419], [-10.034, 6.021, 1.419], [-2.007, 8.028, 2.838], [-6.021, 4.014, 2.838], [2.007, 8.028, 2.838], [-2.007, 4.014, 2.838], [-6.021, 8.028, 2.838], [-10.034, 4.014, 2.838], [2.007, 4.014, 2.838], [0.0, 4.014, 4.257], [0.0, 8.028, 4.257], [-8.028, 8.028, 4.257], [0.0, 0.0, 4.257], [-4.014, 4.014, 4.257], [-4.014, 8.028, 4.257], [-8.028, 4.014, 4.257], [-0.011, 6.022, 5.646], [-4.04, 2.008, 5.679], [-8.018, 10.022, 5.668], [0.023, 2.005, 5.678], [-4.024, 6.039, 5.68], [-4.017, 10.032, 5.703], [-8.008, 6.015, 5.7], [-2.004, 6.119, 7.069], [1.994, 5.952, 7.039], [-2.011, 2.018, 7.055], [-10.016, 5.998, 7.124], [-6.032, 10.015, 7.127], [-6.029, 2.018, 7.149], [-6.002, 6.014, 7.149], [-2.034, 4.088, 8.393], [2.006, 7.971, 8.386], [-1.959, 8.057, 8.613], [1.979, 4.002, 8.541], [-10.028, 3.99, 8.562], [-6.032, 8.021, 8.583], [-5.986, 4.009, 8.609], [0.15, 7.998, 9.96], [-0.105, 4.066, 9.868], [-3.899, 4.047, 9.966], [3.931, 7.991, 9.873], [-4.014, 8.021, 10.01], [-8.069, 8.027, 10.001], [-8.021, 4.014, 10.018], [-3.204, 2.024, 11.34], [-0.634, 2.017, 11.163], [0.018, 6.001, 11.376], [-8.427, 6.02, 11.407], [-3.732, 10.02, 11.448], [-4.174, 6.004, 11.41], [-7.921, 10.065, 11.371], [-6.314, 5.822, 12.87], [-5.672, 1.618, 12.964], [-5.85, 10.238, 12.927], [-2.073, 6.215, 12.851], [-10.639, 5.874, 12.833], [2.079, 6.017, 12.925], [-3.076, 2.314, 14.163], [-0.329, 2.498, 15.185], [-3.471, 7.371, 15.251], [-7.725, 4.358, 15.21], [-6.373, 7.115, 15.578], [2.334, 7.932, 15.32], [-0.524, 7.645, 15.002], [-9.321, 6.829, 15.36], [-8.036, 9.48, 15.238], [0.981, 5.162, 15.517], [-6.023, 2.032, 15.833], [-10.706, 4.082, 15.196], [-4.786, 4.586, 15.176], [-5.006, 9.763, 15.722], [-1.944, 4.819, 15.514], [-7.875, 7.824, 18.243], [-6.573, 10.502, 18.438], [2.541, 6.193, 18.184], [-0.409, 5.886, 18.19], [-9.247, 5.086, 18.082], [-0.126, 0.833, 17.932], [-3.096, 0.6, 17.928], [-2.038, 8.277, 18.179], [-4.967, 8.05, 18.395], [1.22, 3.521, 18.172], [-1.758, 3.214, 18.221], [-4.648, 2.962, 18.305], [-7.626, 2.701, 18.412], [-3.374, 5.641, 18.057], [-6.318, 5.365, 18.196]]}, "structure_relaxed_in_r2scan": {"lattice_angstrom": [[4.014, 8.028, 0.0], [-12.041, 4.014, 0.0], [7.293, -0.24, 36.301]], "species": ["Cd", "Cd", "Cd", "Cd", "Cd", "Cd", "Cd", "Cd", "Cd", "Cd", "Cd", "Cd", "Cd", "Cd", "Cd", "Cd", "Cd", "Cd", "Cd", "Cd", "Cd", "Cd", "As", "As", "As", "As", "As", "As", "As", "Al", "Al", "Al", "Al", "Al", "Al", "Al", "As", "As", "As", "As", "As", "As", "As", "Al", "Al", "Al", "Al", "Al", "Al", "Al", "As", "As", "As", "As", "As", "As", "As", "Al", "Al", "Al", "Al", "Al", "Al", "Al", "As", "As", "As", "As", "As", "As", "As", "Al", "Al", "Al", "Al", "Al", "Al", "Al", "As", "As", "As", "As", "As", "As", "As", "Al", "Al", "Al", "Al", "Al", "Al", "Al", "As", "As", "As", "As", "As", "As", "As", "Al", "Al", "Al", "Al", "Al", "Al", "Al", "As", "As", "As", "As", "As", "As", "As", "Al", "Al", "Al", "Al", "Al", "Al", "Al", "As", "As", "As", "As", "As", "As", "As", "Al", "Al", "Al", "Al", "Al", "Al", "Al", "As", "As", "As", "As", "As", "As", "As", "Cd", "Cd", "Cd", "Cd", "Cd", "Cd", "Cd", "Cd", "Cd", "Cd", "Cd", "Cd", "Cd", "Cd", "Cd", "Cd", "Cd", "Cd", "Cd", "Cd", "Cd", "Cd", "Cd", "Cd", "Cd", "Cd", "Cd", "Cd", "Cd", "Cd", "Cd", "Cd", "Cd", "Cd", "Cd", "Cd"], "cartesian_positions_angstrom": [[-7.714, 7.891, -15.777], [0.022, 0.994, -15.625], [-4.863, 8.146, -15.726], [-4.66, 3.03, -15.63], [-9.1, 5.218, -15.444], [-3.525, 10.782, -15.631], [1.102, 8.712, -15.454], [-3.274, 5.763, -15.314], [-0.318, 5.981, -15.183], [-1.894, 8.442, -15.277], [1.4, 3.594, -15.322], [-1.706, 3.294, -15.188], [2.671, 6.258, -15.165], [-6.422, 10.539, -15.193], [-6.18, 5.518, -14.999], [-8.348, 8.049, -12.95], [-8.019, 11.99, -12.946], [-3.928, 4.052, -12.966], [-3.796, 7.99, -12.943], [-7.969, 4.005, -12.972], [-0.138, 7.972, -12.875], [-0.182, 4.066, -12.829], [-0.001, 1.974, -11.376], [-8.042, 6.024, -11.39], [-4.011, 2.028, -11.394], [-3.983, 6.013, -11.317], [-3.993, 10.031, -11.389], [-8.036, 10.014, -11.326], [0.002, 6.031, -11.228], [-6.03, 6.034, -9.984], [-2.008, 1.992, -9.974], [-10.036, 6.002, -9.971], [-5.997, 10.014, -9.98], [-6.011, 2.026, -9.976], [-2.015, 6.018, -9.885], [2.031, 6.028, -9.901], [-6.023, 4.029, -8.54], [-10.033, 3.996, -8.541], [-10.03, 8.005, -8.52], [-2.008, 3.986, -8.509], [-2.006, 8.057, -8.513], [2.006, 8.042, -8.503], [-6.015, 8.024, -8.532], [-8.027, 4.013, -7.115], [-12.032, 4.012, -7.104], [-8.023, 8.02, -7.106], [-4.021, 4.012, -7.105], [0.003, 4.003, -7.099], [-4.013, 8.034, -7.101], [-0.003, 8.034, -7.092], [0.004, 2.001, -5.672], [-0.001, 6.017, -5.679], [-8.026, 6.016, -5.679], [-8.027, 10.03, -5.68], [-4.017, 2.012, -5.671], [-4.013, 6.022, -5.68], [-4.016, 10.04, -5.677], [-6.021, 10.034, -4.257], [-10.034, 6.021, -4.257], [-6.021, 2.007, -4.257], [-6.021, 6.021, -4.257], [2.007, 6.021, -4.257], [-2.007, 2.007, -4.257], [-2.007, 6.021, -4.257], [-10.034, 4.014, -2.838], [2.007, 4.014, -2.838], [-6.021, 4.014, -2.838], [-6.021, 8.028, -2.838], [2.007, 8.028, -2.838], [-2.007, 4.014, -2.838], [-2.007, 8.028, -2.838], [-4.014, 8.028, -1.419], [-8.028, 4.014, -1.419], [0.0, 8.028, -1.419], [-4.014, 4.014, -1.419], [-8.028, 8.028, -1.419], [0.0, 0.0, -1.419], [0.0, 4.014, -1.419], [-4.014, 10.034, 0.0], [-8.028, 6.021, 0.0], [-4.014, 2.007, 0.0], [-4.014, 6.021, 0.0], [-8.028, 10.034, 0.0], [0.0, 2.007, 0.0], [0.0, 6.021, 0.0], [-2.007, 6.021, 1.419], [-6.021, 2.007, 1.419], [2.007, 6.021, 1.419], [-2.007, 2.007, 1.419], [-6.021, 6.021, 1.419], [-6.021, 10.034, 1.419], [-10.034, 6.021, 1.419], [-2.007, 8.028, 2.838], [-6.021, 4.014, 2.838], [2.007, 8.028, 2.838], [-2.007, 4.014, 2.838], [-6.021, 8.028, 2.838], [-10.034, 4.014, 2.838], [2.007, 4.014, 2.838], [0.0, 4.014, 4.257], [0.0, 8.028, 4.257], [-8.028, 8.028, 4.257], [0.0, 0.0, 4.257], [-4.014, 4.014, 4.257], [-4.014, 8.028, 4.257], [-8.028, 4.014, 4.257], [-0.009, 6.022, 5.652], [-4.039, 2.008, 5.685], [-8.018, 10.023, 5.673], [0.021, 2.006, 5.683], [-4.023, 6.037, 5.683], [-4.016, 10.032, 5.705], [-8.006, 6.016, 5.702], [-2.002, 6.114, 7.074], [1.995, 5.956, 7.048], [-2.01, 2.016, 7.061], [-10.015, 6.001, 7.123], [-6.033, 10.013, 7.126], [-6.03, 2.018, 7.152], [-6.0, 6.012, 7.15], [-2.032, 4.086, 8.402], [2.011, 7.973, 8.399], [-1.963, 8.057, 8.612], [1.986, 4.0, 8.545], [-10.026, 3.992, 8.555], [-6.035, 8.018, 8.581], [-5.985, 4.009, 8.612], [0.144, 8.002, 9.962], [-0.097, 4.065, 9.871], [-3.898, 4.045, 9.974], [3.949, 7.988, 9.88], [-4.018, 8.011, 10.009], [-8.065, 8.022, 10.01], [-8.025, 4.013, 10.015], [-3.193, 2.023, 11.344], [-0.627, 2.015, 11.173], [0.019, 6.005, 11.372], [-8.41, 6.012, 11.419], [-3.746, 10.015, 11.434], [-4.172, 6.002, 11.421], [-7.905, 10.063, 11.377], [-6.306, 5.773, 12.912], [-5.668, 1.596, 12.942], [-5.84, 10.223, 12.966], [-2.068, 6.247, 12.877], [-10.625, 5.952, 12.878], [2.084, 6.068, 12.934], [-3.08, 2.284, 14.186], [-0.332, 2.503, 15.22], [-3.464, 7.353, 15.316], [-7.727, 4.346, 15.26], [-6.372, 7.119, 15.546], [2.353, 7.93, 15.307], [-0.523, 7.642, 15.053], [-9.327, 6.836, 15.427], [-8.025, 9.473, 15.252], [0.991, 5.164, 15.498], [-6.058, 2.029, 15.77], [-10.69, 4.092, 15.246], [-4.788, 4.561, 15.231], [-5.008, 9.748, 15.756], [-1.938, 4.819, 15.474], [-7.886, 7.816, 18.243], [-6.582, 10.495, 18.352], [2.527, 6.186, 18.072], [-0.421, 5.894, 18.135], [-9.256, 5.071, 17.983], [-0.155, 0.834, 17.879], [-3.119, 0.605, 17.83], [-2.049, 8.282, 18.098], [-4.986, 8.044, 18.39], [1.208, 3.526, 18.137], [-1.771, 3.214, 18.151], [-4.661, 2.96, 18.228], [-7.633, 2.691, 18.407], [-3.382, 5.634, 18.0], [-6.318, 5.364, 18.049]]}}, {"contact_face": "(0001)", "contact_strains_percent": [6.4, -0.6], "area_angstrom2": 96.7, "formula": "Al48As54Cd60", "electron_barrier_eV": 1.42, "hole_barrier_eV": 0.57, "interface_energy_J_per_m2": 0.65, "k_mesh": [4, 4, 1], "largest_force_eV_per_angstrom": 0.078, "relaxation_settled": true, "thickest_mixed_layer_angstrom": 0.0, "contact_atoms": 60, "contact_atoms_over_3.6_angstrom_from_the_semiconductors": 48, "structure_from_the_learned_potential": {"lattice_angstrom": [[4.014, 8.028, 0.0], [-8.028, 8.028, 0.0], [4.366, 1.38, 38.743]], "species": ["Cd", "Cd", "Cd", "Cd", "Cd", "Cd", "Cd", "Cd", "Cd", "Cd", "Cd", "Cd", "Cd", "Cd", "Cd", "Cd", "Cd", "Cd", "As", "As", "As", "As", "As", "As", "Al", "Al", "Al", "Al", "Al", "Al", "As", "As", "As", "As", "As", "As", "Al", "Al", "Al", "Al", "Al", "Al", "As", "As", "As", "As", "As", "As", "Al", "Al", "Al", "Al", "Al", "Al", "As", "As", "As", "As", "As", "As", "Al", "Al", "Al", "Al", "Al", "Al", "As", "As", "As", "As", "As", "As", "Al", "Al", "Al", "Al", "Al", "Al", "As", "As", "As", "As", "As", "As", "Al", "Al", "Al", "Al", "Al", "Al", "As", "As", "As", "As", "As", "As", "Al", "Al", "Al", "Al", "Al", "Al", "As", "As", "As", "As", "As", "As", "Al", "Al", "Al", "Al", "Al", "Al", "As", "As", "As", "As", "As", "As", "Cd", "Cd", "Cd", "Cd", "Cd", "Cd", "Cd", "Cd", "Cd", "Cd", "Cd", "Cd", "Cd", "Cd", "Cd", "Cd", "Cd", "Cd", "Cd", "Cd", "Cd", "Cd", "Cd", "Cd", "Cd", "Cd", "Cd", "Cd", "Cd", "Cd", "Cd", "Cd", "Cd", "Cd", "Cd", "Cd", "Cd", "Cd", "Cd", "Cd", "Cd", "Cd"], "cartesian_positions_angstrom": [[0.5, 7.425, -15.641], [3.401, 7.417, -15.603], [-3.94, 4.897, -15.666], [-0.986, 4.812, -15.528], [-4.229, 10.062, -15.248], [0.768, 2.081, -15.269], [-2.913, 12.775, -15.519], [-1.2, 10.184, -15.162], [-2.462, 7.422, -15.164], [-5.668, 7.375, -15.147], [2.049, 4.824, -15.176], [-2.22, 2.113, -15.102], [0.116, 3.957, -12.968], [-4.137, 12.011, -12.961], [-4.01, 3.945, -12.985], [-0.295, 8.078, -12.956], [-7.788, 8.083, -12.945], [-4.093, 8.092, -12.832], [-0.003, 6.019, -11.433], [-4.005, 5.971, -11.398], [-3.997, 14.057, -11.412], [0.026, 2.009, -11.304], [-4.02, 10.089, -11.267], [-0.013, 10.025, -11.309], [2.008, 6.047, -10.014], [2.011, 10.017, -9.944], [-1.993, 5.992, -9.992], [-2.001, 14.023, -9.983], [-6.024, 10.05, -9.889], [-2.001, 10.052, -9.906], [-6.015, 8.003, -8.527], [-2.008, 8.002, -8.539], [-2.006, 4.008, -8.527], [2.004, 4.059, -8.522], [2.007, 8.012, -8.526], [-2.008, 12.058, -8.498], [-0.005, 8.019, -7.11], [-8.023, 8.02, -7.108], [-4.009, 8.017, -7.108], [-0.0, 4.022, -7.104], [-4.022, 12.052, -7.096], [-4.007, 4.018, -7.097], [0.002, 2.006, -5.683], [-0.002, 6.022, -5.671], [0.0, 10.029, -5.681], [-4.011, 6.021, -5.669], [-4.016, 10.031, -5.683], [-4.015, 14.053, -5.667], [-2.007, 14.048, -4.257], [-6.021, 10.034, -4.257], [2.007, 6.021, -4.257], [-2.007, 2.007, -4.257], [-2.007, 6.021, -4.257], [-2.007, 10.034, -4.257], [-6.021, 8.028, -2.838], [2.007, 4.014, -2.838], [2.007, 8.028, -2.838], [-2.007, 4.014, -2.838], [-2.007, 8.028, -2.838], [-2.007, 12.041, -2.838], [-4.014, 4.014, -1.419], [-4.014, 8.028, -1.419], [-4.014, 12.041, -1.419], [0.0, 0.0, -1.419], [0.0, 4.014, -1.419], [0.0, 8.028, -1.419], [-4.014, 6.021, 0.0], [-4.014, 10.034, 0.0], [-4.014, 14.048, 0.0], [0.0, 2.007, 0.0], [0.0, 6.021, 0.0], [0.0, 10.034, 0.0], [2.007, 10.034, 1.419], [-2.007, 6.021, 1.419], [-2.007, 10.034, 1.419], [-6.021, 6.021, 1.419], [-6.021, 10.034, 1.419], [2.007, 6.021, 1.419], [-2.007, 4.014, 2.838], [-2.007, 8.028, 2.838], [-2.007, 12.041, 2.838], [-6.021, 8.028, 2.838], [2.007, 4.014, 2.838], [2.007, 8.028, 2.838], [0.0, 0.0, 4.257], [0.0, 4.014, 4.257], [0.0, 8.028, 4.257], [-4.014, 4.014, 4.257], [-4.014, 8.028, 4.257], [-4.014, 12.041, 4.257], [-0.003, 2.009, 5.675], [0.0, 6.017, 5.673], [0.004, 10.037, 5.676], [-4.011, 6.018, 5.675], [-4.015, 10.037, 5.676], [-4.019, 14.045, 5.678], [-2.006, 14.042, 7.096], [-2.005, 10.042, 7.097], [-6.025, 10.045, 7.101], [-2.003, 6.012, 7.102], [2.0, 6.022, 7.108], [2.009, 10.031, 7.11], [-6.028, 8.027, 8.496], [-1.992, 8.029, 8.499], [2.003, 8.024, 8.53], [-2.001, 4.01, 8.537], [-2.0, 12.041, 8.53], [1.998, 4.018, 8.539], [-4.011, 8.025, 9.895], [-8.018, 8.011, 9.945], [-0.01, 8.039, 9.964], [-4.012, 12.061, 9.957], [0.007, 12.023, 9.972], [-0.004, 4.018, 9.989], [-4.016, 6.038, 11.306], [-4.007, 10.021, 11.292], [-0.017, 1.983, 11.356], [-4.004, 14.052, 11.378], [0.008, 10.03, 11.4], [-0.006, 6.038, 11.379], [2.005, 6.283, 12.956], [-2.049, 9.89, 12.933], [-6.001, 9.894, 12.886], [2.026, 9.744, 12.985], [-5.984, 6.197, 12.938], [-2.044, 6.15, 12.938], [3.422, 7.96, 15.123], [0.433, 8.07, 15.136], [-3.931, 5.357, 15.184], [-4.246, 10.746, 15.126], [-2.561, 8.041, 15.278], [-5.602, 8.046, 15.238], [0.623, 2.695, 15.327], [-0.823, 5.351, 15.436], [-2.944, 13.348, 15.543], [-1.257, 10.772, 15.56], [-2.342, 2.807, 15.629], [2.129, 5.218, 15.613], [-4.548, 14.265, 18.08], [-2.877, 11.563, 18.133], [-1.223, 8.892, 18.064], [0.446, 6.246, 18.024], [-5.888, 11.508, 18.104], [-4.221, 8.93, 17.822], [-2.572, 6.24, 17.963], [-0.886, 3.513, 18.179], [-7.256, 8.895, 17.843], [-5.541, 6.244, 18.052], [0.116, 11.581, 18.183], [1.78, 8.869, 18.006], [3.415, 8.064, 20.561], [-2.912, 13.37, 20.769], [-1.266, 10.69, 20.885], [0.403, 8.101, 20.678], [2.082, 5.335, 20.643], [-4.28, 10.718, 20.688], [-2.593, 8.034, 20.663], [-0.967, 5.342, 20.605], [0.745, 2.72, 20.749], [-5.598, 8.034, 20.517], [-3.974, 5.343, 20.663], [-2.245, 2.664, 20.913]]}, "structure_relaxed_in_r2scan": {"lattice_angstrom": [[4.014, 8.028, 0.0], [-8.028, 8.028, 0.0], [4.351, 1.427, 38.583]], "species": ["Cd", "Cd", "Cd", "Cd", "Cd", "Cd", "Cd", "Cd", "Cd", "Cd", "Cd", "Cd", "Cd", "Cd", "Cd", "Cd", "Cd", "Cd", "As", "As", "As", "As", "As", "As", "Al", "Al", "Al", "Al", "Al", "Al", "As", "As", "As", "As", "As", "As", "Al", "Al", "Al", "Al", "Al", "Al", "As", "As", "As", "As", "As", "As", "Al", "Al", "Al", "Al", "Al", "Al", "As", "As", "As", "As", "As", "As", "Al", "Al", "Al", "Al", "Al", "Al", "As", "As", "As", "As", "As", "As", "Al", "Al", "Al", "Al", "Al", "Al", "As", "As", "As", "As", "As", "As", "Al", "Al", "Al", "Al", "Al", "Al", "As", "As", "As", "As", "As", "As", "Al", "Al", "Al", "Al", "Al", "Al", "As", "As", "As", "As", "As", "As", "Al", "Al", "Al", "Al", "Al", "Al", "As", "As", "As", "As", "As", "As", "Cd", "Cd", "Cd", "Cd", "Cd", "Cd", "Cd", "Cd", "Cd", "Cd", "Cd", "Cd", "Cd", "Cd", "Cd", "Cd", "Cd", "Cd", "Cd", "Cd", "Cd", "Cd", "Cd", "Cd", "Cd", "Cd", "Cd", "Cd", "Cd", "Cd", "Cd", "Cd", "Cd", "Cd", "Cd", "Cd", "Cd", "Cd", "Cd", "Cd", "Cd", "Cd"], "cartesian_positions_angstrom": [[0.532, 7.432, -15.601], [3.428, 7.401, -15.578], [-3.929, 4.887, -15.609], [-0.976, 4.815, -15.506], [-4.236, 10.081, -15.234], [0.751, 2.086, -15.268], [-2.883, 12.805, -15.475], [-1.223, 10.182, -15.166], [-2.462, 7.441, -15.227], [-5.641, 7.427, -15.221], [2.053, 4.821, -15.194], [-2.248, 2.132, -15.141], [0.129, 3.97, -12.973], [-4.141, 12.017, -12.96], [-4.031, 3.928, -12.966], [-0.361, 8.054, -12.95], [-7.77, 8.076, -12.94], [-4.094, 8.08, -12.85], [-0.004, 6.015, -11.403], [-4.004, 5.97, -11.387], [-4.001, 14.055, -11.39], [0.03, 2.018, -11.306], [-4.016, 10.083, -11.273], [-0.011, 10.005, -11.304], [2.008, 6.042, -9.994], [2.017, 10.016, -9.943], [-1.996, 5.989, -9.978], [-1.999, 14.025, -9.974], [-6.018, 10.051, -9.894], [-2.001, 10.049, -9.905], [-6.013, 8.007, -8.527], [-2.007, 8.002, -8.536], [-2.007, 4.003, -8.525], [2.006, 4.052, -8.518], [2.013, 8.015, -8.522], [-2.006, 12.054, -8.498], [-0.003, 8.02, -7.109], [-8.018, 8.021, -7.104], [-4.008, 8.018, -7.105], [-0.0, 4.019, -7.102], [-4.02, 12.051, -7.093], [-4.008, 4.014, -7.094], [0.002, 2.006, -5.684], [-0.002, 6.021, -5.676], [-0.0, 10.028, -5.681], [-4.011, 6.02, -5.674], [-4.015, 10.031, -5.684], [-4.014, 14.052, -5.67], [-2.007, 14.048, -4.257], [-6.021, 10.034, -4.257], [2.007, 6.021, -4.257], [-2.007, 2.007, -4.257], [-2.007, 6.021, -4.257], [-2.007, 10.034, -4.257], [-6.021, 8.028, -2.838], [2.007, 4.014, -2.838], [2.007, 8.028, -2.838], [-2.007, 4.014, -2.838], [-2.007, 8.028, -2.838], [-2.007, 12.041, -2.838], [-4.014, 4.014, -1.419], [-4.014, 8.028, -1.419], [-4.014, 12.041, -1.419], [0.0, 0.0, -1.419], [0.0, 4.014, -1.419], [0.0, 8.028, -1.419], [-4.014, 6.021, 0.0], [-4.014, 10.034, 0.0], [-4.014, 14.048, 0.0], [0.0, 2.007, 0.0], [0.0, 6.021, 0.0], [0.0, 10.034, 0.0], [2.007, 10.034, 1.419], [-2.007, 6.021, 1.419], [-2.007, 10.034, 1.419], [-6.021, 6.021, 1.419], [-6.021, 10.034, 1.419], [2.007, 6.021, 1.419], [-2.007, 4.014, 2.838], [-2.007, 8.028, 2.838], [-2.007, 12.041, 2.838], [-6.021, 8.028, 2.838], [2.007, 4.014, 2.838], [2.007, 8.028, 2.838], [0.0, 0.0, 4.257], [0.0, 4.014, 4.257], [0.0, 8.028, 4.257], [-4.014, 4.014, 4.257], [-4.014, 8.028, 4.257], [-4.014, 12.041, 4.257], [-0.004, 2.009, 5.682], [0.001, 6.018, 5.682], [0.004, 10.036, 5.682], [-4.011, 6.018, 5.68], [-4.015, 10.037, 5.68], [-4.018, 14.045, 5.684], [-2.005, 14.038, 7.1], [-2.006, 10.039, 7.1], [-6.024, 10.043, 7.103], [-2.005, 6.011, 7.106], [2.002, 6.02, 7.114], [2.008, 10.03, 7.115], [-6.024, 8.025, 8.502], [-2.0, 8.028, 8.509], [2.003, 8.023, 8.54], [-2.004, 4.009, 8.544], [-2.0, 12.037, 8.537], [1.999, 4.014, 8.544], [-4.016, 8.023, 9.913], [-8.012, 8.011, 9.95], [-0.016, 8.034, 9.966], [-4.013, 12.05, 9.964], [0.005, 12.019, 9.98], [-0.004, 4.014, 9.99], [-4.02, 6.031, 11.327], [-4.005, 10.017, 11.32], [-0.012, 1.984, 11.368], [-4.005, 14.048, 11.381], [0.014, 10.023, 11.411], [-0.009, 6.032, 11.387], [2.005, 6.4, 12.96], [-2.04, 9.87, 12.975], [-6.005, 9.919, 12.942], [2.031, 9.696, 13.019], [-5.992, 6.205, 12.976], [-2.046, 6.142, 12.974], [3.474, 7.946, 15.13], [0.449, 8.048, 15.164], [-3.924, 5.354, 15.239], [-4.257, 10.727, 15.185], [-2.542, 8.035, 15.313], [-5.584, 8.027, 15.278], [0.642, 2.698, 15.389], [-0.846, 5.343, 15.472], [-2.943, 13.322, 15.567], [-1.27, 10.789, 15.591], [-2.336, 2.806, 15.631], [2.127, 5.218, 15.593], [-4.554, 14.273, 18.017], [-2.875, 11.549, 18.11], [-1.211, 8.89, 18.021], [0.458, 6.264, 17.979], [-5.879, 11.511, 18.07], [-4.208, 8.912, 17.824], [-2.557, 6.238, 17.972], [-0.877, 3.528, 18.126], [-7.242, 8.888, 17.844], [-5.535, 6.23, 18.008], [0.127, 11.584, 18.158], [1.8, 8.876, 17.976], [3.415, 8.06, 20.504], [-2.922, 13.38, 20.658], [-1.278, 10.71, 20.766], [0.398, 8.108, 20.586], [2.078, 5.344, 20.557], [-4.29, 10.723, 20.617], [-2.598, 8.041, 20.577], [-0.951, 5.353, 20.539], [0.723, 2.734, 20.668], [-5.6, 8.026, 20.442], [-3.968, 5.357, 20.603], [-2.262, 2.686, 20.778]]}}, {"contact_face": "(0001)", "contact_strains_percent": [4.7, -6.7], "area_angstrom2": 96.7, "formula": "Al48As54Cd50", "electron_barrier_eV": 1.42, "hole_barrier_eV": 0.57, "interface_energy_J_per_m2": 0.66, "k_mesh": [4, 2, 1], "largest_force_eV_per_angstrom": 0.049, "relaxation_settled": true, "thickest_mixed_layer_angstrom": 0.0, "contact_atoms": 50, "contact_atoms_over_3.6_angstrom_from_the_semiconductors": 38, "structure_from_the_learned_potential": {"lattice_angstrom": [[-8.028, 0.0, 0.0], [-4.014, -12.041, 0.0], [1.71, -3.654, 36.335]], "species": ["Cd", "Cd", "Cd", "Cd", "Cd", "Cd", "Cd", "Cd", "Cd", "Cd", "Cd", "Cd", "Cd", "Cd", "Cd", "Cd", "Cd", "Cd", "Cd", "As", "As", "As", "As", "As", "As", "Al", "Al", "Al", "Al", "Al", "Al", "As", "As", "As", "As", "As", "As", "Al", "Al", "Al", "Al", "Al", "Al", "As", "As", "As", "As", "As", "As", "Al", "Al", "Al", "Al", "Al", "Al", "As", "As", "As", "As", "As", "As", "Al", "Al", "Al", "Al", "Al", "Al", "As", "As", "As", "As", "As", "As", "Al", "Al", "Al", "Al", "Al", "Al", "As", "As", "As", "As", "As", "As", "Al", "Al", "Al", "Al", "Al", "Al", "As", "As", "As", "As", "As", "As", "Al", "Al", "Al", "Al", "Al", "Al", "As", "As", "As", "As", "As", "As", "Al", "Al", "Al", "Al", "Al", "Al", "As", "As", "As", "As", "As", "As", "Cd", "Cd", "Cd", "Cd", "Cd", "Cd", "Cd", "Cd", "Cd", "Cd", "Cd", "Cd", "Cd", "Cd", "Cd", "Cd", "Cd", "Cd", "Cd", "Cd", "Cd", "Cd", "Cd", "Cd", "Cd", "Cd", "Cd", "Cd", "Cd", "Cd", "Cd"], "cartesian_positions_angstrom": [[-4.852, -3.628, -15.731], [-4.607, -0.861, -15.714], [-7.944, -7.308, -15.744], [-7.607, -4.536, -15.818], [-5.832, -11.963, -15.369], [-11.036, -11.07, -15.441], [-10.71, -8.267, -15.586], [-5.499, -9.168, -15.33], [-5.215, -6.339, -15.136], [-8.283, -10.094, -15.183], [-2.11, -2.696, -15.146], [-2.283, -5.535, -15.113], [-7.231, -1.855, -14.993], [-3.8, -4.044, -12.953], [-8.225, -3.99, -12.984], [-8.013, -8.075, -12.955], [-7.845, -12.04, -12.962], [-4.157, -8.008, -12.923], [-8.122, -0.002, -12.865], [-8.03, -6.019, -11.425], [-4.017, -2.016, -11.395], [-4.003, -10.01, -11.343], [-4.011, -6.012, -11.322], [-8.006, -10.058, -11.326], [-8.045, -2.036, -11.313], [-6.044, -5.995, -9.975], [-6.01, -2.017, -9.969], [-10.01, -6.043, -9.966], [-6.003, -10.022, -9.935], [-2.039, -2.012, -9.945], [-10.023, -10.042, -9.952], [-6.023, -8.003, -8.528], [-6.02, -0.011, -8.53], [-2.009, -4.029, -8.529], [-6.025, -4.011, -8.521], [-10.022, -8.034, -8.52], [-6.023, -12.04, -8.52], [-4.012, -8.022, -7.11], [0.001, -0.004, -7.105], [-8.033, -4.007, -7.104], [-4.012, -4.021, -7.105], [-8.02, -8.025, -7.097], [-8.028, -12.043, -7.102], [-8.027, -6.016, -5.677], [-8.028, -2.006, -5.673], [-4.014, -6.022, -5.675], [-4.014, -2.011, -5.678], [-8.027, -10.036, -5.676], [-4.014, -10.034, -5.683], [-6.021, -10.034, -4.257], [-6.021, -6.021, -4.257], [-10.034, -10.034, -4.257], [-2.007, -6.021, -4.257], [-2.007, -2.007, -4.257], [-6.021, -2.007, -4.257], [-6.021, -8.028, -2.838], [-6.021, -4.014, -2.838], [-10.034, -8.028, -2.838], [-2.007, -4.014, -2.838], [-2.007, 0.0, -2.838], [-6.021, 0.0, -2.838], [-4.014, -12.041, -1.419], [-4.014, -8.028, -1.419], [-8.028, -12.041, -1.419], [-8.028, -8.028, -1.419], [-8.028, -4.014, -1.419], [-4.014, -4.014, -1.419], [-4.014, -10.034, 0.0], [-4.014, -6.021, 0.0], [-8.028, -10.034, 0.0], [-8.028, -6.021, 0.0], [-8.028, -2.007, 0.0], [-4.014, -2.007, 0.0], [-6.021, -2.007, 1.419], [-10.034, -10.034, 1.419], [-2.007, -2.007, 1.419], [-6.021, -10.034, 1.419], [-6.021, -6.021, 1.419], [-2.007, -6.021, 1.419], [-10.034, -12.041, 2.838], [-10.034, -8.028, 2.838], [-6.021, -12.041, 2.838], [-6.021, -8.028, 2.838], [-6.021, -4.014, 2.838], [-2.007, -4.014, 2.838], [-4.014, -4.014, 4.257], [-8.028, -12.041, 4.257], [-8.028, -4.014, 4.257], [-4.014, -12.041, 4.257], [-4.014, -8.028, 4.257], [-8.028, -8.028, 4.257], [-4.014, -2.007, 5.674], [-8.028, -10.036, 5.676], [-8.029, -2.008, 5.674], [-4.014, -10.036, 5.676], [-4.015, -6.018, 5.678], [-8.028, -6.02, 5.677], [-6.022, -6.017, 7.104], [-6.022, -2.008, 7.098], [-10.034, -6.014, 7.102], [-10.035, -10.039, 7.103], [-6.022, -10.037, 7.103], [-2.007, -2.008, 7.101], [-2.002, -4.01, 8.527], [-6.022, -4.008, 8.523], [-10.032, -8.027, 8.512], [-6.026, -8.03, 8.518], [-10.034, -12.049, 8.523], [-6.02, -12.045, 8.521], [-4.014, -4.003, 9.954], [-8.024, -4.006, 9.965], [-4.013, -8.032, 9.939], [-8.031, -8.028, 9.951], [-12.043, -12.055, 9.952], [-4.012, -0.011, 9.953], [-4.02, -6.023, 11.325], [-8.027, -2.005, 11.376], [-8.027, -6.021, 11.347], [-8.038, -10.04, 11.338], [-4.002, -2.006, 11.367], [-4.017, -10.041, 11.33], [-10.046, -5.98, 12.937], [-1.996, -2.018, 13.003], [-6.016, -6.029, 12.948], [-6.019, -10.04, 12.934], [-6.021, -1.972, 12.982], [-10.049, -10.067, 12.942], [-5.488, -8.113, 15.125], [-4.094, -5.507, 15.186], [-2.577, 0.056, 15.231], [-8.084, -9.462, 15.087], [-6.591, -3.955, 15.237], [-11.967, -10.605, 15.218], [-9.486, -4.094, 15.189], [-10.597, -7.98, 15.128], [-8.11, -1.472, 15.368], [-5.464, -0.068, 15.252], [-3.976, -2.588, 15.196], [-7.966, -6.545, 15.214], [-10.476, -8.888, 18.171], [-7.736, -7.93, 18.0], [-4.949, -6.953, 17.908], [-10.176, -6.089, 17.75], [-10.831, -11.653, 18.095], [-8.083, -10.701, 17.894], [-5.261, -9.773, 17.847], [-7.148, -2.397, 18.172], [-4.313, -1.434, 18.072], [-1.534, -0.526, 18.152], [-7.443, -5.178, 18.364], [-4.737, -4.179, 17.96], [-1.917, -3.289, 18.076]]}, "structure_relaxed_in_r2scan": {"lattice_angstrom": [[-8.028, 0.0, 0.0], [-4.014, -12.041, 0.0], [1.86, -3.714, 36.545]], "species": ["Cd", "Cd", "Cd", "Cd", "Cd", "Cd", "Cd", "Cd", "Cd", "Cd", "Cd", "Cd", "Cd", "Cd", "Cd", "Cd", "Cd", "Cd", "Cd", "As", "As", "As", "As", "As", "As", "Al", "Al", "Al", "Al", "Al", "Al", "As", "As", "As", "As", "As", "As", "Al", "Al", "Al", "Al", "Al", "Al", "As", "As", "As", "As", "As", "As", "Al", "Al", "Al", "Al", "Al", "Al", "As", "As", "As", "As", "As", "As", "Al", "Al", "Al", "Al", "Al", "Al", "As", "As", "As", "As", "As", "As", "Al", "Al", "Al", "Al", "Al", "Al", "As", "As", "As", "As", "As", "As", "Al", "Al", "Al", "Al", "Al", "Al", "As", "As", "As", "As", "As", "As", "Al", "Al", "Al", "Al", "Al", "Al", "As", "As", "As", "As", "As", "As", "Al", "Al", "Al", "Al", "Al", "Al", "As", "As", "As", "As", "As", "As", "Cd", "Cd", "Cd", "Cd", "Cd", "Cd", "Cd", "Cd", "Cd", "Cd", "Cd", "Cd", "Cd", "Cd", "Cd", "Cd", "Cd", "Cd", "Cd", "Cd", "Cd", "Cd", "Cd", "Cd", "Cd", "Cd", "Cd", "Cd", "Cd", "Cd", "Cd"], "cartesian_positions_angstrom": [[-4.831, -3.588, -15.736], [-4.615, -0.807, -15.801], [-7.924, -7.276, -15.741], [-7.613, -4.496, -15.887], [-5.804, -11.923, -15.309], [-11.023, -11.029, -15.35], [-10.72, -8.229, -15.672], [-5.5, -9.111, -15.39], [-5.233, -6.268, -14.986], [-8.292, -10.063, -15.135], [-2.11, -2.66, -15.084], [-2.279, -5.525, -15.089], [-7.217, -1.844, -14.924], [-3.768, -4.047, -12.956], [-8.289, -4.01, -13.03], [-7.959, -8.074, -12.935], [-7.767, -12.083, -12.988], [-4.135, -8.051, -12.956], [-8.105, -0.008, -12.817], [-8.024, -6.006, -11.425], [-4.031, -2.031, -11.39], [-3.999, -10.006, -11.318], [-4.005, -6.038, -11.35], [-8.005, -10.091, -11.352], [-8.046, -2.081, -11.323], [-6.032, -5.998, -9.98], [-6.02, -2.025, -9.961], [-10.007, -6.056, -9.971], [-6.013, -10.028, -9.936], [-2.046, -2.019, -9.951], [-10.009, -10.052, -9.948], [-6.024, -8.007, -8.535], [-6.02, -0.018, -8.529], [-2.01, -4.038, -8.537], [-6.02, -4.018, -8.522], [-10.015, -8.043, -8.524], [-6.023, -12.049, -8.524], [-4.01, -8.027, -7.115], [-0.0, -0.007, -7.104], [-8.033, -4.016, -7.108], [-4.01, -4.028, -7.104], [-8.017, -8.026, -7.096], [-8.029, -12.048, -7.102], [-8.028, -6.018, -5.678], [-8.029, -2.011, -5.681], [-4.013, -6.029, -5.679], [-4.013, -2.016, -5.683], [-8.026, -10.038, -5.681], [-4.014, -10.034, -5.688], [-6.021, -10.034, -4.257], [-6.021, -6.021, -4.257], [-10.034, -10.034, -4.257], [-2.007, -6.021, -4.257], [-2.007, -2.007, -4.257], [-6.021, -2.007, -4.257], [-6.021, -8.028, -2.838], [-6.021, -4.014, -2.838], [-10.034, -8.028, -2.838], [-2.007, -4.014, -2.838], [-2.007, 0.0, -2.838], [-6.021, 0.0, -2.838], [-4.014, -12.041, -1.419], [-4.014, -8.028, -1.419], [-8.028, -12.041, -1.419], [-8.028, -8.028, -1.419], [-8.028, -4.014, -1.419], [-4.014, -4.014, -1.419], [-4.014, -10.034, 0.0], [-4.014, -6.021, 0.0], [-8.028, -10.034, 0.0], [-8.028, -6.021, 0.0], [-8.028, -2.007, 0.0], [-4.014, -2.007, 0.0], [-6.021, -2.007, 1.419], [-10.034, -10.034, 1.419], [-2.007, -2.007, 1.419], [-6.021, -10.034, 1.419], [-6.021, -6.021, 1.419], [-2.007, -6.021, 1.419], [-10.034, -12.041, 2.838], [-10.034, -8.028, 2.838], [-6.021, -12.041, 2.838], [-6.021, -8.028, 2.838], [-6.021, -4.014, 2.838], [-2.007, -4.014, 2.838], [-4.014, -4.014, 4.257], [-8.028, -12.041, 4.257], [-8.028, -4.014, 4.257], [-4.014, -12.041, 4.257], [-4.014, -8.028, 4.257], [-8.028, -8.028, 4.257], [-4.014, -2.009, 5.676], [-8.027, -10.034, 5.677], [-8.027, -2.005, 5.677], [-4.014, -10.035, 5.68], [-4.015, -6.019, 5.68], [-8.026, -6.02, 5.678], [-6.022, -6.017, 7.106], [-6.02, -2.005, 7.1], [-10.033, -6.012, 7.102], [-10.033, -10.038, 7.102], [-6.023, -10.032, 7.103], [-2.007, -2.008, 7.099], [-1.997, -4.008, 8.528], [-6.024, -4.007, 8.522], [-10.035, -8.024, 8.511], [-6.023, -8.025, 8.526], [-10.028, -12.044, 8.525], [-6.03, -12.043, 8.515], [-4.014, -3.994, 9.944], [-8.02, -4.002, 9.969], [-4.007, -8.017, 9.945], [-8.038, -8.022, 9.948], [-12.05, -12.051, 9.933], [-4.01, -0.006, 9.967], [-4.011, -6.002, 11.324], [-8.028, -1.992, 11.361], [-8.025, -6.02, 11.353], [-8.035, -10.023, 11.347], [-4.007, -2.008, 11.37], [-4.025, -10.044, 11.309], [-10.042, -5.956, 12.915], [-1.988, -2.032, 12.962], [-6.009, -6.081, 12.918], [-6.004, -10.052, 12.909], [-6.031, -1.956, 12.954], [-10.068, -10.181, 12.896], [-5.485, -8.084, 15.152], [-4.073, -5.487, 15.091], [-2.579, 0.042, 15.18], [-8.074, -9.448, 14.948], [-6.58, -3.98, 15.193], [-12.006, -10.612, 15.122], [-9.474, -4.05, 15.185], [-10.617, -8.003, 15.073], [-8.07, -1.463, 15.292], [-5.457, -0.032, 15.205], [-3.993, -2.585, 15.069], [-8.012, -6.569, 15.129], [-10.439, -8.876, 18.342], [-7.669, -7.934, 18.102], [-4.868, -6.977, 18.006], [-10.129, -6.09, 17.757], [-10.818, -11.647, 18.125], [-8.05, -10.703, 17.868], [-5.232, -9.787, 17.909], [-7.181, -2.398, 18.297], [-4.366, -1.433, 18.102], [-1.564, -0.526, 18.292], [-7.449, -5.183, 18.621], [-4.754, -4.19, 18.007], [-1.944, -3.292, 18.138]]}}], "notes_on_the_results": {"notes": ["in cells 1, 2, 3 and 4 the two interfaces together are rich in the semiconductor's anions, as the search could choose among a face's endings and add atoms; a real contact with fewer to draw on could have another barrier", "the search could add or remove atoms at the chemical potentials given, as if from a reservoir, and the interface energy includes what that gained; had the two crystals been their only source, with pure elements left over, the same cells would give 0.96 J/m², or less if those elements reacted in turn"]}, "run_times": ["structure search with the learned potential PET-MAD, 4 runs (108 to 177 atoms): 562 to 1,121 s each on 16 vCPUs (AMD EPYC).", "r²SCAN relaxation in our DFT code, 4 runs (108 to 177 atoms): 159 to 579 s each on 16 vCPUs (AMD EPYC, Intel Xeon).", "r²SCAN single point in our DFT code (108 atoms): 515 s on 16 vCPUs (AMD EPYC).", "r²SCAN single point in our DFT code, 2 runs (162 to 177 atoms): 246 to 320 s each on 60 vCPUs (Intel Xeon).", "r²SCAN single point in our DFT code (152 atoms): 211 s on 16 vCPUs (AMD EPYC)."]}